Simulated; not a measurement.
{"formula": "Sn2SeS3", "space_group": "R-3m", "property": "Mössbauer parameters", "of": {"nucleus": "119Sn"}, "method": {"name": "r²SCAN+rVV10", "program": "dft", "known_error": "In our tests its isomer shifts missed 27 measured ones by 0.12 mm/s on average, and its splittings were typically a quarter off, and too large for tin(II)."}, "notes": ["The parameters are for atoms at rest. Velocities are for the γ ray of 23.87 keV. The splitting has the sign of eQVzz, for the excited level's tabulated quadrupole moment Q of −132 mb (Stone, IAEA, INDC(NDS)-0833, 2021). A site's number counts its element's sites in the structure's order.", "The isomer shift is against CaSnO₃ or SnO₂, from the density at the nucleus by a straight line that is fitted to the measured shifts of 27 sites. How well it ranks similar crystals hasn't been tested.", "Spin–orbit coupling is left out, which can move the gradients at and beside Sn. In our tests it moved some heavy elements' by next to nothing, and Bi's in Bi₂Se₃ by over half.", "The remaining notes are on the crystal's structure and ground state.", "The gap in r²SCAN+rVV10 is typically 20 to 30% too narrow, by our tests."], "structure": {"cell": {"a": 7.4, "c": 18.388}, "sites": [["Sn", "3a", 0, 0, 0], ["Sn", "9e", 0.5, 0, 0], ["Se", "6c", 0, 0, 0.2453], ["S", "18h", 0.1662, 0.8338, 0.5879]], "relaxed_in": "r²SCAN+rVV10", "starting_structure": "a calculated one from the Alexandria database"}, "values": {"sites": {"Sn1": {"isomer_shift_mm_per_s": 1.1, "quadrupole_splitting_mm_per_s": -0.13, "Vzz_1e21_V_per_m2": 1.51, "asymmetry": 0, "Vzz_axis": "along c"}, "Sn2": {"isomer_shift_mm_per_s": 1.16, "quadrupole_splitting_mm_per_s": 0.17, "Vzz_1e21_V_per_m2": -1.89, "asymmetry": 0.71, "Vzz_axis": "towards a neighbouring Se"}}, "mean_isomer_shift_mm_per_s": 1.14}, "ground_state": {"method": "r²SCAN+rVV10", "program": "dft", "energy_above_hull_meV_per_atom": 8, "magnetic_order": "none"}, "notes_on_the_results": {"notes": ["By Löwdin's projections, Sn1's valence shell holds 1.18 s and 1.99 p electrons, of which the p orbital along the axis of Vzz holds 0.65 electrons, and the two across it 0.67 each on average; Sn2's valence shell holds 1.19 s and 2.03 p electrons, of which the p orbital along the axis of Vzz holds 0.70 electrons, and the two across it 0.66 each on average. These counts move charge from anions to cations, so they compare only between sites with like neighbours, and to about 0.03 electron. In our tests an imbalance of under 0.2 electron followed the gradient poorly. In a few test crystals an s electron was worth about +3.6 mm/s of shift, and a p electron −0.4."]}, "run_times": {"this_property": ["r²SCAN+rVV10 single point with electric field gradients (12 atoms, 5×5×5 k-mesh): 19 s on 4 vCPUs (Intel Xeon).", "r²SCAN+rVV10 single point (12 atoms, 5×5×5 k-mesh): 13 s on 4 vCPUs (Intel Xeon).", "Together these used 2.1 vCPU-minutes."]}}